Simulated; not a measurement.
{"material": "Pt₃Sn(111) on Sr-ended SrSnO₃(010) (orthorhombic perovskite structure)", "family": "metal films on oxides and halides", "design": {"metal": "Pt3Sn(111)", "substrate": "SrSnO3(010):Sr"}, "interface": "Pt₃Sn(111) on Sr-ended SrSnO₃(010) (orthorhombic perovskite structure)", "metal_structure": "L1₂", "model": "A clean film on a clean face, at 0 K. It is strained to a common cell with at least six of its atoms to a layer, and never to a smaller one or a multiple of that, even where the two lattices match, so it usually meets the face at many different sites. The work of adhesion is the work to part them, or twice the metal's surface energy if that is less. The contact angle follows from it by the Young–Dupré equation.", "method": "r²SCAN+rVV10 with PAW at 450 eV, in the DFT code. The learned potential PET-MAD searched for the face's reconstruction and the film's placing, and DFT relaxed the lowest that it found, with the ceramic's lower half held and the film's outer layers rigid. There is no dipole correction. Each material's crystal and surface energy, and an insulator's band edges, were calculated once beforehand, and aren't among this design's timed runs.", "check_against_measurements": {"summary": "The work of adhesion was compared with published wetting, mostly read at second hand (Harding 1970, Ogino 1973, Li 1992, Gladkikh 2015, and others). Nearly all is of liquid drops, whose works were divided by 0.78, the median ratio of the liquids' measured tensions to the calculated surface energies. On 46 pairs, changes were 0.73 J/m² off, against 0.84 for predicting none, but changes of substrate alone were no better than predicting none, and Fe, Co and Ni on silica came out about 1 J/m² too low. So the least change is supported only for a change of metal. A single contact angle, fitted to all pairs, does better, at 0.60. Pairs that reacted in the laboratory were left out, though some are allowed here, such as Ti on MgO. The angle was not scored, and the height and the barrier are unchecked. Three pairs that were found later, on Y₂O₃ and BaTiO₃, were missed by 0.4 to 0.6 J/m², and leave those figures nearly as they are. Only 16 of the listed crystals were compared, so the rest are unchecked, as are films of Sb, Bi and compounds.", "properties": {"work of adhesion": {"bar": "missed, with an error in a change of 0.73 J/m² where at most 0.45 was allowed, and 73% of signs right where 80% were needed", "least_change_taken_as_resolved": "0.8 J/m²"}}, "failed": {"a work of adhesion's change between two substrates": "an error in a change of 0.68 J/m², against a bar of 0.45 and 0.60 for predicting no change"}}, "known_limit": "The work to part is the strained film's, while the metal's surface energy is the unstrained one. The contact angle, the cap on the work of adhesion and any interface energy therefore mix the two, and may be biased where the strain changes the film's area by over 5%, as it does in this cell. The size of that bias wasn't calculated.", "warnings": ["This face's ending names its highest atoms, or an ionic crystal's highest cation, which needn't make up its whole outer plane.", "To fit the cell, the film is strained by over 7% in one direction, far more than a thick film would hold. The work to part is that strained film's, while the metal's surface energy, which sets the contact angle and caps the work of adhesion, is the unstrained one.", "A barrier below about 1 eV may be no barrier at all, since r²SCAN's Fermi level stops near its own conduction edge, which lies up to 0.8 eV below HSE06's.", "The film is perfectly ordered, and none of its elements is let gather at a face. Its contact angle is only formal."], "caution": "Some of these results are doubtful; see the notes after them.", "work_of_adhesion_J_per_m2": 1.16, "work_to_part_J_per_m2": 1.16, "work_to_part_before_sides_relax_J_per_m2": 1.53, "work_to_part_by_PET_MAD_J_per_m2": 1.05, "given_back_as_sides_relax_J_per_m2": {"film": 0.14, "ceramic": 0.24}, "contact_angle_degrees": 109, "metal_surface_energy_J_per_m2": 1.71, "ceramic_surface_energy_mean_of_both_faces_J_per_m2": 1.5, "first_layer_above_highest_ceramic_atom_angstrom": 2.66, "first_layer_to_nearest_ceramic_atom": {"Pt–Sr": {"least_angstrom": 3.1, "mean_angstrom": 3.46, "film_atoms": 15, "film_atoms_near_the_least": 7, "near_means_within_angstrom": 0.35}, "Pt–O": {"least_angstrom": 3.16, "mean_angstrom": 3.57, "film_atoms": 15, "film_atoms_near_the_least": 5, "near_means_within_angstrom": 0.35}, "Pt–Sn": {"least_angstrom": 5.12, "mean_angstrom": 5.34, "film_atoms": 15, "film_atoms_near_the_least": 12, "near_means_within_angstrom": 0.35}, "Sn–Sr": {"least_angstrom": 3.27, "mean_angstrom": 3.38, "film_atoms": 5, "film_atoms_near_the_least": 5, "near_means_within_angstrom": 0.35}, "Sn–O": {"least_angstrom": 2.08, "mean_angstrom": 2.53, "film_atoms": 5, "film_atoms_near_the_least": 4, "near_means_within_angstrom": 0.35}, "Sn–Sn": {"least_angstrom": 4.18, "mean_angstrom": 4.57, "film_atoms": 5, "film_atoms_near_the_least": 4, "near_means_within_angstrom": 0.35}}, "in_the_top_angstrom_of_a_cell_of_the_bare_face": "2 O and 2 Sr", "area_angstrom2": 130.3, "film_principal_strains": [0.0391, -0.0991], "angle_as_laid_between_film_shortest_in_plane_bond_and_face_shortest_repeat_degrees": 0.0, "k_mesh": [5, 1, 1], "electron_barrier_with_HSE06_edges_eV": 0.96, "ceramic_HSE06_gap_on_its_mesh_eV": 3.64, "barrier_range_over_the_middle_atoms_eV": 0.55, "barrier_definition": "The bulk's HSE06 conduction edge, lined up on the electrostatic potential at the slab's middle atoms, less the slab's r²SCAN+rVV10 Fermi level. The range is the span of those atoms' line-ups. That span is between single sites of a thin, relaxed slab, and isn't the mean's error. In 173 test designs the innermost atoms alone moved the mean by at most about 0.25 eV.", "bulk_HSE06_and_r2SCAN_edges_seconds_on_16_CPUs": 79, "crystals": ["SrSnO₃ is indexed in Pnma, with a = 5.713 Å, b = 8.066 Å, c = 5.703 Å, as DFT relaxed it. It started from the Crystallography Open Database's entry 9014162, which PET-MAD relaxed first.", "Pt₃Sn is indexed in Pm-3m, with a = 4.010 Å, as DFT relaxed it. It started from the Crystallography Open Database's entry 1523555, which PET-MAD relaxed first."], "structure_relaxed_by_PET_MAD": {"cell_angstrom": [[5.703, 0.0, 0.0], [0.0, 22.853, 0.0], [0.0, 0.0, 35.653]], "elements": ["Sr", "Sr", "Sr", "Sr", "Sr", "Sr", "Sr", "Sr", "O", "O", "O", "O", "O", "O", "O", "O", "O", "O", "O", "O", "O", "O", "O", "O", "Sn", "Sn", "Sn", "Sn", "Sn", "Sn", "Sn", "Sn", "O", "O", "O", "O", "O", "O", "O", "O", "Sr", "Sr", "Sr", "Sr", "Sr", "Sr", "Sr", "Sr", "O", "O", "O", "O", "O", "O", "O", "O", "O", "O", "O", "O", "O", "O", "O", "O", "Sn", "Sn", "Sn", "Sn", "Sn", "Sn", "Sn", "Sn", "O", "O", "O", "O", "O", "O", "O", "O", "Sr", "Sr", "Sr", "Sr", "Sr", "Sr", "Sr", "Sr", "O", "O", "O", "O", "O", "O", "O", "O", "O", "O", "O", "O", "O", "O", "O", "O", "Sn", "Sn", "Sn", "Sn", "Sn", "Sn", "Sn", "Sn", "O", "O", "O", "O", "O", "O", "O", "O", "Sr", "Sr", "Sr", "Sr", "Sr", "Sr", "Sr", "Sr", "O", "O", "O", "O", "O", "O", "O", "O", "O", "O", "O", "O", "O", "O", "O", "O", "Sn", "Sn", "Sn", "Sn", "Sn", "Sn", "Sn", "Sn", "O", "O", "O", "O", "O", "O", "O", "O", "Pt", "Pt", "Pt", "Pt", "Pt", "Pt", "Pt", "Pt", "Pt", "Pt", "Pt", "Pt", "Pt", "Pt", "Pt", "Sn", "Sn", "Sn", "Sn", "Sn", "Pt", "Pt", "Pt", "Pt", "Pt", "Pt", "Pt", "Pt", "Pt", "Pt", "Pt", "Pt", "Pt", "Pt", "Pt", "Sn", "Sn", "Sn", "Sn", "Sn", "Pt", "Pt", "Pt", "Pt", "Pt", "Pt", "Pt", "Pt", "Pt", "Pt", "Pt", "Pt", "Pt", "Pt", "Pt", "Sn", "Sn", "Sn", "Sn", "Sn", "Pt", "Pt", "Pt", "Pt", "Pt", "Pt", "Pt", "Pt", "Pt", "Pt", "Pt", "Pt", "Pt", "Pt", "Pt", "Sn", "Sn", "Sn", "Sn", "Sn"], "positions_angstrom": [[2.857, 22.433, 19.928], [2.921, 5.708, 19.607], [2.919, 11.713, 19.924], [2.899, 17.036, 19.691], [5.662, 19.653, 19.78], [5.686, 3.0, 19.868], [5.669, 8.277, 19.85], [5.569, 14.602, 19.789], [3.125, 19.898, 19.833], [3.074, 3.21, 20.018], [3.092, 8.252, 20.062], [3.065, 14.42, 19.805], [5.415, 17.149, 19.766], [5.451, -0.5, 20.134], [5.464, 5.697, 19.806], [5.57, 12.053, 20.1], [1.666, 18.322, 17.975], [1.601, 1.211, 18.434], [1.556, 7.045, 17.986], [1.751, 12.59, 17.962], [1.205, 21.182, 18.062], [1.232, 4.067, 18.002], [1.235, 9.871, 18.425], [1.192, 15.499, 17.941], [2.863, 19.972, 17.838], [2.825, 2.802, 17.925], [2.823, 8.664, 17.964], [2.847, 14.312, 17.807], [0.008, 22.813, 17.996], [-0.016, 5.708, 17.819], [0.056, 11.51, 17.974], [0.01, 17.155, 17.751], [4.038, 21.689, 17.656], [4.052, 4.436, 17.565], [4.108, 10.259, 18.074], [4.058, 15.95, 17.516], [4.518, 18.801, 17.495], [4.526, 1.65, 17.999], [4.396, 7.353, 17.645], [4.536, 13.092, 17.61], [2.877, 17.307, 15.762], [2.831, 0.042, 15.81], [2.863, 5.921, 15.831], [2.903, 11.564, 15.86], [5.695, 20.183, 15.797], [5.667, 2.94, 15.871], [5.707, 8.68, 15.846], [5.694, 14.448, 15.794], [2.506, 20.007, 15.813], [2.528, 2.589, 15.899], [2.553, 8.716, 15.91], [2.511, 14.182, 15.796], [0.302, 22.919, 15.914], [0.336, 5.67, 15.83], [0.292, 11.22, 15.91], [0.384, 17.073, 15.759], [4.472, 18.764, 14.079], [4.488, 1.641, 14.074], [4.446, 7.328, 14.131], [4.491, 13.034, 14.098], [4.106, 21.622, 14.093], [4.051, 4.476, 14.132], [4.078, 10.198, 14.067], [4.093, 15.894, 14.064], [-0.005, 0.021, 13.817], [-0.023, 5.701, 13.811], [0.001, 11.413, 13.828], [0.0, 17.137, 13.775], [2.865, 19.998, 13.79], [2.852, 2.838, 13.828], [2.857, 8.595, 13.818], [2.866, 14.269, 13.793], [1.241, 21.26, 13.581], [1.212, 4.068, 13.604], [1.209, 9.777, 13.549], [1.245, 15.514, 13.514], [1.618, 18.395, 13.517], [1.63, 1.226, 13.536], [1.62, 6.95, 13.614], [1.637, 12.625, 13.579], [2.82, 22.7, 11.784], [2.82, 5.56, 11.784], [2.82, 11.273, 11.784], [2.82, 16.986, 11.784], [0.031, 19.843, 11.784], [0.031, 2.703, 11.784], [0.031, 8.416, 11.784], [0.031, 14.13, 11.784], [3.236, 20.071, 11.784], [3.236, 2.931, 11.784], [3.236, 8.644, 11.784], [3.236, 14.357, 11.784], [5.319, 17.214, 11.784], [5.319, 0.074, 11.784], [5.319, 5.788, 11.784], [5.319, 11.501, 11.784], [1.616, 18.376, 10.038], [1.616, 1.237, 10.038], [1.616, 6.95, 10.038], [1.616, 12.663, 10.038], [1.234, 21.233, 10.038], [1.234, 4.093, 10.038], [1.234, 9.806, 10.038], [1.234, 15.519, 10.038], [2.856, 19.992, 9.778], [2.856, 2.852, 9.778], [2.856, 8.566, 9.778], [2.856, 14.279, 9.778], [5.698, 22.849, 9.778], [5.698, 5.71, 9.778], [5.698, 11.423, 9.778], [5.698, 17.136, 9.778], [4.09, 21.608, 9.465], [4.09, 4.468, 9.465], [4.09, 10.181, 9.465], [4.09, 15.894, 9.465], [4.463, 18.751, 9.466], [4.463, 1.611, 9.466], [4.463, 7.324, 9.466], [4.463, 13.038, 9.466], [2.893, 17.273, 7.699], [2.893, 0.133, 7.699], [2.893, 5.846, 7.699], [2.893, 11.56, 7.699], [5.661, 20.13, 7.7], [5.661, 2.99, 7.7], [5.661, 8.704, 7.7], [5.661, 14.417, 7.7], [2.49, 19.941, 7.757], [2.49, 2.801, 7.757], [2.49, 8.514, 7.757], [2.49, 14.228, 7.757], [0.36, 22.798, 7.757], [0.36, 5.659, 7.757], [0.36, 11.372, 7.757], [0.36, 17.085, 7.757], [4.404, 18.696, 5.961], [4.404, 1.556, 5.961], [4.404, 7.27, 5.961], [4.404, 12.983, 5.961], [4.151, 21.552, 5.962], [4.151, 4.413, 5.962], [4.151, 10.126, 5.962], [4.151, 15.839, 5.962], [0.051, 0.02, 5.772], [0.051, 5.733, 5.772], [0.051, 11.446, 5.772], [0.051, 17.16, 5.772], [2.801, 20.016, 5.772], [2.801, 2.876, 5.772], [2.801, 8.59, 5.772], [2.801, 14.303, 5.772], [1.2, 21.22, 5.502], [1.2, 4.08, 5.502], [1.2, 9.793, 5.502], [1.2, 15.506, 5.502], [1.652, 18.362, 5.5], [1.652, 1.223, 5.5], [1.652, 6.936, 5.5], [1.652, 12.649, 5.5], [4.275, 19.542, 23.002], [6.958, 14.621, 22.978], [4.42, 33.02, 23.044], [7.362, 28.516, 22.712], [7.093, 24.113, 22.982], [8.649, 21.868, 23.076], [5.87, 17.216, 22.876], [3.138, 35.473, 23.012], [6.05, 30.866, 22.96], [5.722, 26.43, 23.023], [7.062, 19.77, 22.914], [4.198, 15.084, 22.966], [7.324, 33.258, 22.993], [4.433, 28.77, 22.829], [4.29, 24.205, 23.071], [5.616, 22.022, 22.21], [8.51, 17.318, 23.092], [5.729, 35.207, 22.182], [2.944, 30.987, 22.148], [8.585, 26.192, 22.067], [7.081, 21.132, 25.486], [4.419, 16.547, 25.452], [7.371, 34.823, 25.404], [4.478, 30.249, 25.353], [4.305, 25.777, 25.453], [5.61, 23.381, 25.42], [8.538, 18.781, 25.468], [5.794, 14.166, 25.412], [3.015, 32.471, 25.345], [5.852, 28.0, 25.258], [4.256, 21.058, 25.462], [7.253, 16.401, 25.404], [4.517, 34.695, 25.412], [7.361, 30.192, 25.384], [7.13, 25.68, 25.405], [8.513, 23.415, 25.29], [5.787, 18.792, 25.142], [3.059, 14.206, 25.291], [5.97, 32.495, 25.292], [2.971, 27.953, 25.02], [3.66, 22.456, 27.838], [7.082, 17.885, 27.838], [4.8, 36.167, 27.838], [8.222, 31.597, 27.838], [5.941, 27.026, 27.838], [5.371, 20.17, 27.838], [8.793, 15.6, 27.838], [6.512, 33.882, 27.838], [4.23, 29.311, 27.838], [7.652, 24.741, 27.838], [6.512, 22.456, 27.838], [4.23, 17.885, 27.838], [7.652, 36.167, 27.838], [5.371, 31.597, 27.838], [8.793, 27.026, 27.838], [8.222, 20.17, 27.838], [5.941, 15.6, 27.838], [3.66, 33.882, 27.838], [7.082, 29.311, 27.838], [4.801, 24.741, 27.838], [4.04, 19.408, 30.153], [7.462, 14.838, 30.153], [5.181, 33.12, 30.153], [8.603, 28.55, 30.153], [6.321, 23.979, 30.153], [8.032, 21.694, 30.153], [5.751, 17.123, 30.153], [3.47, 35.405, 30.153], [6.892, 30.835, 30.153], [4.61, 26.264, 30.153], [6.892, 19.408, 30.153], [4.61, 14.838, 30.153], [8.032, 33.12, 30.153], [5.751, 28.55, 30.153], [3.47, 23.979, 30.153], [5.181, 21.694, 30.153], [8.603, 17.123, 30.153], [6.321, 35.405, 30.153], [4.04, 30.835, 30.153], [7.462, 26.264, 30.153]]}, "structure_relaxed_by_DFT": {"cell_angstrom": [[5.703, 0.0, 0.0], [0.0, 22.853, 0.0], [0.0, 0.0, 35.653]], "elements": ["Sr", "Sr", "Sr", "Sr", "Sr", "Sr", "Sr", "Sr", "O", "O", "O", "O", "O", "O", "O", "O", "O", "O", "O", "O", "O", "O", "O", "O", "Sn", "Sn", "Sn", "Sn", "Sn", "Sn", "Sn", "Sn", "O", "O", "O", "O", "O", "O", "O", "O", "Sr", "Sr", "Sr", "Sr", "Sr", "Sr", "Sr", "Sr", "O", "O", "O", "O", "O", "O", "O", "O", "O", "O", "O", "O", "O", "O", "O", "O", "Sn", "Sn", "Sn", "Sn", "Sn", "Sn", "Sn", "Sn", "O", "O", "O", "O", "O", "O", "O", "O", "Sr", "Sr", "Sr", "Sr", "Sr", "Sr", "Sr", "Sr", "O", "O", "O", "O", "O", "O", "O", "O", "O", "O", "O", "O", "O", "O", "O", "O", "Sn", "Sn", "Sn", "Sn", "Sn", "Sn", "Sn", "Sn", "O", "O", "O", "O", "O", "O", "O", "O", "Sr", "Sr", "Sr", "Sr", "Sr", "Sr", "Sr", "Sr", "O", "O", "O", "O", "O", "O", "O", "O", "O", "O", "O", "O", "O", "O", "O", "O", "Sn", "Sn", "Sn", "Sn", "Sn", "Sn", "Sn", "Sn", "O", "O", "O", "O", "O", "O", "O", "O", "Pt", "Pt", "Pt", "Pt", "Pt", "Pt", "Pt", "Pt", "Pt", "Pt", "Pt", "Pt", "Pt", "Pt", "Pt", "Sn", "Sn", "Sn", "Sn", "Sn", "Pt", "Pt", "Pt", "Pt", "Pt", "Pt", "Pt", "Pt", "Pt", "Pt", "Pt", "Pt", "Pt", "Pt", "Pt", "Sn", "Sn", "Sn", "Sn", "Sn", "Pt", "Pt", "Pt", "Pt", "Pt", "Pt", "Pt", "Pt", "Pt", "Pt", "Pt", "Pt", "Pt", "Pt", "Pt", "Sn", "Sn", "Sn", "Sn", "Sn", "Pt", "Pt", "Pt", "Pt", "Pt", "Pt", "Pt", "Pt", "Pt", "Pt", "Pt", "Pt", "Pt", "Pt", "Pt", "Sn", "Sn", "Sn", "Sn", "Sn"], "positions_angstrom": [[2.878, 22.447, 19.89], [2.916, 5.717, 19.589], [2.936, 11.755, 19.924], [2.901, 17.048, 19.674], [5.686, 19.648, 19.748], [5.708, 3.004, 19.851], [5.673, 8.294, 19.816], [5.6, 14.618, 19.784], [3.157, 19.919, 19.792], [3.095, 3.229, 19.991], [3.079, 8.25, 20.038], [3.106, 14.427, 19.756], [5.404, 17.15, 19.719], [5.484, -0.497, 20.083], [5.45, 5.714, 19.771], [5.574, 12.062, 20.065], [1.663, 18.337, 17.955], [1.612, 1.223, 18.396], [1.554, 7.055, 17.954], [1.756, 12.598, 17.951], [1.224, 21.192, 18.012], [1.253, 4.084, 17.99], [1.235, 9.872, 18.386], [1.208, 15.509, 17.917], [2.878, 19.977, 17.812], [2.841, 2.815, 17.915], [2.829, 8.668, 17.954], [2.862, 14.32, 17.778], [0.018, 22.814, 17.985], [-0.014, 5.715, 17.799], [0.062, 11.524, 17.968], [0.013, 17.156, 17.722], [4.062, 21.684, 17.608], [4.068, 4.434, 17.526], [4.118, 10.258, 18.052], [4.082, 15.939, 17.448], [4.511, 18.791, 17.445], [4.533, 1.65, 17.981], [4.387, 7.353, 17.61], [4.529, 13.076, 17.55], [2.884, 17.312, 15.749], [2.834, 0.049, 15.811], [2.864, 5.924, 15.824], [2.916, 11.562, 15.865], [5.703, 20.187, 15.788], [5.673, 2.938, 15.872], [5.71, 8.697, 15.853], [5.7, 14.448, 15.781], [2.509, 20.006, 15.789], [2.533, 2.601, 15.884], [2.555, 8.733, 15.894], [2.502, 14.179, 15.772], [0.308, 22.94, 15.896], [0.344, 5.659, 15.813], [0.306, 11.229, 15.894], [0.403, 17.08, 15.734], [4.478, 18.771, 14.058], [4.494, 1.654, 14.054], [4.453, 7.336, 14.121], [4.495, 13.038, 14.078], [4.108, 21.631, 14.077], [4.047, 4.488, 14.111], [4.084, 10.203, 14.052], [4.099, 15.896, 14.047], [-0.002, 0.028, 13.816], [-0.021, 5.704, 13.809], [0.008, 11.416, 13.827], [0.006, 17.141, 13.768], [2.868, 20.004, 13.785], [2.853, 2.845, 13.827], [2.859, 8.6, 13.819], [2.868, 14.272, 13.788], [1.248, 21.272, 13.562], [1.216, 4.075, 13.583], [1.219, 9.784, 13.528], [1.257, 15.525, 13.488], [1.615, 18.407, 13.492], [1.628, 1.237, 13.52], [1.621, 6.956, 13.6], [1.631, 12.635, 13.553], [2.82, 22.7, 11.784], [2.82, 5.56, 11.784], [2.82, 11.273, 11.784], [2.82, 16.986, 11.784], [0.031, 19.843, 11.784], [0.031, 2.703, 11.784], [0.031, 8.416, 11.784], [0.031, 14.13, 11.784], [3.236, 20.071, 11.784], [3.236, 2.931, 11.784], [3.236, 8.644, 11.784], [3.236, 14.357, 11.784], [5.319, 17.214, 11.784], [5.319, 0.074, 11.784], [5.319, 5.788, 11.784], [5.319, 11.501, 11.784], [1.616, 18.376, 10.038], [1.616, 1.237, 10.038], [1.616, 6.95, 10.038], [1.616, 12.663, 10.038], [1.234, 21.233, 10.038], [1.234, 4.093, 10.038], [1.234, 9.806, 10.038], [1.234, 15.519, 10.038], [2.856, 19.992, 9.778], [2.856, 2.852, 9.778], [2.856, 8.566, 9.778], [2.856, 14.279, 9.778], [5.698, 22.849, 9.778], [5.698, 5.71, 9.778], [5.698, 11.423, 9.778], [5.698, 17.136, 9.778], [4.09, 21.608, 9.465], [4.09, 4.468, 9.465], [4.09, 10.181, 9.465], [4.09, 15.894, 9.465], [4.463, 18.751, 9.466], [4.463, 1.611, 9.466], [4.463, 7.324, 9.466], [4.463, 13.038, 9.466], [2.893, 17.273, 7.699], [2.893, 0.133, 7.699], [2.893, 5.846, 7.699], [2.893, 11.56, 7.699], [5.661, 20.13, 7.7], [5.661, 2.99, 7.7], [5.661, 8.704, 7.7], [5.661, 14.417, 7.7], [2.49, 19.941, 7.757], [2.49, 2.801, 7.757], [2.49, 8.514, 7.757], [2.49, 14.228, 7.757], [0.36, 22.798, 7.757], [0.36, 5.659, 7.757], [0.36, 11.372, 7.757], [0.36, 17.085, 7.757], [4.404, 18.696, 5.961], [4.404, 1.556, 5.961], [4.404, 7.27, 5.961], [4.404, 12.983, 5.961], [4.151, 21.552, 5.962], [4.151, 4.413, 5.962], [4.151, 10.126, 5.962], [4.151, 15.839, 5.962], [0.051, 0.02, 5.772], [0.051, 5.733, 5.772], [0.051, 11.446, 5.772], [0.051, 17.16, 5.772], [2.801, 20.016, 5.772], [2.801, 2.876, 5.772], [2.801, 8.59, 5.772], [2.801, 14.303, 5.772], [1.2, 21.22, 5.502], [1.2, 4.08, 5.502], [1.2, 9.793, 5.502], [1.2, 15.506, 5.502], [1.652, 18.362, 5.5], [1.652, 1.223, 5.5], [1.652, 6.936, 5.5], [1.652, 12.649, 5.5], [4.253, 19.502, 22.892], [7.044, 14.642, 22.936], [4.426, 33.001, 22.954], [7.369, 28.541, 22.708], [7.15, 24.117, 22.843], [8.698, 21.871, 22.968], [5.878, 17.232, 22.84], [3.127, 35.442, 22.96], [6.021, 30.851, 22.884], [5.817, 26.427, 22.963], [7.077, 19.762, 22.827], [4.266, 15.014, 22.934], [7.288, 33.233, 22.9], [4.467, 28.694, 22.777], [4.355, 24.219, 22.954], [5.659, 21.996, 22.179], [8.541, 17.245, 23.013], [5.736, 35.238, 22.174], [2.958, 30.958, 22.138], [8.627, 26.232, 22.059], [7.138, 21.161, 25.393], [4.403, 16.578, 25.364], [7.32, 34.832, 25.335], [4.534, 30.26, 25.321], [4.386, 25.766, 25.352], [5.708, 23.416, 25.343], [8.545, 18.839, 25.384], [5.757, 14.21, 25.341], [3.008, 32.484, 25.279], [5.907, 27.98, 25.206], [4.308, 21.099, 25.394], [7.233, 16.456, 25.342], [4.477, 34.732, 25.332], [7.369, 30.196, 25.304], [7.203, 25.683, 25.348], [8.575, 23.43, 25.166], [5.764, 18.85, 25.064], [3.007, 14.222, 25.246], [5.956, 32.524, 25.247], [3.056, 27.996, 25.032], [3.607, 22.42, 27.767], [7.029, 17.849, 27.767], [4.748, 36.131, 27.767], [8.169, 31.561, 27.767], [5.888, 26.99, 27.767], [5.318, 20.134, 27.767], [8.74, 15.564, 27.767], [6.458, 33.846, 27.767], [4.177, 29.275, 27.767], [7.599, 24.705, 27.767], [6.458, 22.42, 27.767], [4.177, 17.849, 27.767], [7.599, 36.131, 27.767], [5.318, 31.561, 27.767], [8.74, 26.99, 27.767], [8.169, 20.134, 27.767], [5.888, 15.564, 27.767], [3.607, 33.846, 27.767], [7.029, 29.275, 27.767], [4.748, 24.705, 27.767], [3.987, 19.372, 30.082], [7.409, 14.802, 30.082], [5.128, 33.084, 30.082], [8.55, 28.514, 30.082], [6.268, 23.943, 30.082], [7.979, 21.658, 30.082], [5.698, 17.087, 30.082], [3.417, 35.369, 30.082], [6.839, 30.799, 30.082], [4.557, 26.228, 30.082], [6.839, 19.372, 30.082], [4.557, 14.802, 30.082], [7.979, 33.084, 30.082], [5.698, 28.514, 30.082], [3.417, 23.943, 30.082], [5.128, 21.658, 30.082], [8.55, 17.087, 30.082], [6.268, 35.369, 30.082], [3.987, 30.799, 30.082], [7.409, 26.228, 30.082]]}, "notes_on_the_results": {"warnings": ["The first layer's atoms have moved sideways against one another by 0.8 Å in rms, so that layer has turned or rearranged under the rest of the film, and the results are for that structure. In PET-MAD this placing takes 1.05 J/m² to part, against a median of 0.97 for all 16.", "The ceramic's top, from which the height is taken, is at its highest O, and 0.21 Å above the bare face's. Of the atoms in its outer 1 Å, 4 of 8 O have risen by 0.12 to 0.21 Å, 4 of 8 Sr have risen by 0.11 to 0.22 Å, 2 of 8 O have sunk by 0.12 to 0.15 Å and 1 of 8 Sr has sunk by 0.12 Å. The rest have kept their heights within 0.1 Å."]}, "run_times": ["search of a film's placings with PET-MAD (240 atoms): 658 s on 16 vCPUs (AMD EPYC).", "r²SCAN+rVV10 relaxation of a slab (240 atoms): 558 s on 60 vCPUs (Intel Xeon).", "r²SCAN+rVV10 relaxation of a slab, 4 runs (80 to 160 atoms): 196 to 2,326 s each on 16 vCPUs (AMD EPYC, Intel Xeon).", "r²SCAN+rVV10 levels of a slab (240 atoms): 351 s on 60 vCPUs (AMD EPYC)."]}